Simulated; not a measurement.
{"formula": "Y6Ni2Sb", "space_group": "Immm", "property": "optical response and colour of a metal", "method": {"name": "r²SCAN", "program": "dft", "known_error": "In our tests on 21 metals, its reflectance near 633 nm missed the measured one by 4 percentage points in the median, but by 19 to 28 in copper, TiN and AuAl₂, and in an earlier test by 38 in VN."}, "notes": ["The spectrum is that of independent particles, without local fields or spin–orbit coupling. The free electrons' damping isn't calculated, but taken as 0.1 eV. The transitions between bands are smeared by 0.1 eV, and their lifetimes, which would smooth peaks and dips, are left out.", "A reflectance is a flat surface's at normal incidence, and the colour is that of its mirror reflection in daylight. They and ε are means over polarisations. The film is free-standing and has that mean ε, and the sunlight is AM1.5G. The sphere is far smaller than the wavelength, and a value for a range is a mean over photon energy.", "The lowest plasmon is taken as the first energy at which ε₁ rises through zero with an ε₂ under 2, or under 5 if that zero is sharp. The strongest peak of energy loss can lie far higher. Over 8 eV ε₁ often grazes zero, so the plasmon can be many eV wide, and another zero could have counted. Its energy hasn't been tested against measurement."], "values": {"unscreened_plasma_energy_of_free_electrons_eV": 1.5, "least_unscreened_plasma_energy_over_polarisations_eV": 1.42, "polarisation_of_plasmon_and_onset": "none, as they are those of the mean ε", "lowest_plasmon_eV": 13.25, "interband_onset_eV": null, "reflectance_percent": {"450 nm": 48, "550 nm": 47, "633 nm": 50, "650 nm": 51}, "permittivity_at_633_nm": {"ε1": -0.51, "ε2": 15}, "interband_ε2": {"0.5 eV": 69, "0.75 eV": 48, "1 eV": 33, "1.25 eV": 24, "1.5 eV": 20, "2 eV": 15, "3 eV": 12, "5 eV": 6.0}, "plasmonic_quality_−ε1/ε2_at_633_nm": 0.03, "colour_CIELAB": {"L*": 75, "a*": 3, "b*": 0, "C*": 3}, "sunlight_absorbed_by_an_opaque_piece_percent": 46, "daylight_through_a_10_nm_film_percent": 31, "width_of_hyperbolic_range_eV": 0.0, "absorption_of_a_small_sphere_in_water_um2_per_um3": {"400 to 700 nm": 18, "700 to 1350 nm": 6.5}, "mean_interband_ε2_from_800_to_2500_nm": 36}, "structure": {"cell": {"a": 9.297, "b": 9.861, "c": 10.163}, "sites": [["Y", "8l", 0, 0.2943, 0.2243], ["Y", "8m", 0.189, 0, 0.1725], ["Y", "8n", 0.2966, 0.3202, 0], ["Ni", "4g", 0, 0.1432, 0], ["Ni", "4i", 0, 0, 0.3757], ["Sb", "2b", 0, 0.5, 0.5], ["Sb", "2d", 0.5, 0, 0.5]], "relaxed_in": "r²SCAN", "starting_structure": "a calculated one from the Alexandria database"}, "ground_state": {"method": "r²SCAN", "program": "dft", "energy_above_hull_meV_per_atom": 63, "magnetic_order": "none"}, "notes_on_the_results": {"notes": ["The free electrons' plasma energy is 1.50 eV (1.4 along a, 1.6 along b and 1.5 along c). The mean ε₁ first rises through zero at 2.06 eV, but with an ε₂ of 14 that is too damped to count as a plasmon. The lowest zero that is sharp, or has little loss, is the plasmon at 13.25 eV.", "The mean ε₂ of the transitions between bands is already over 1 at 0.3 eV, the lowest energy that is looked at, so no onset is given. A clear window, in which it stays under 1 just above the plasmon, is looked for only where the plasmon lies under 5 eV.", "At 633 nm, by axis, ε is 3.6 + 16i along a, −1.2 + 15i along b and −3.9 + 14i along c. Depending on the polarisation, it reflects 46% along a, 51% along b and 54% along c, a contrast of 8 points.", "The absorption of a small sphere of it in water has no strong, clear peak between 0.5 and 5 eV, but rises to 82 μm² per μm³ by 5 eV. The sphere's plasmon needs ε₁ near −3.5 and a small ε₂.", "From 1.43 eV to 2.39 eV, ε₁ is negative for one polarisation and positive for another, and that is the widest of several such stretches. But to count as hyperbolic it has to be larger in size than ε₂ in both, and no such range is 0.05 eV wide. Within that stretch it comes nearest at 1.84 eV, where ε is 3.8 + 15i along a, −0.35 + 17i along b and −6.3 + 17i along c."]}, "run_times": {"this_property": ["r²SCAN single point with independent-particle optics (18 atoms, 5×5×5 k-mesh, 326 bands, k·p interpolation between the k-points): 2.5 min on 16 vCPUs (Intel Xeon)."]}}